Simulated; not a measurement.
{"formula": "TiVN2", "space_group": "P4/mmm", "property": "lattice thermal conductivity", "of": {"temperature_K": 600}, "method": {"name": "the phonons' Boltzmann equation with three-phonon, four-phonon and isotope scattering but none by electrons or spins, and wave-like tunnelling between branches, on forces from r²SCAN", "program": "The DFT code, phono3py 4.13 and FourPhonon 1.3, with our own scripts for the force constants", "known_error": "In our test on six metals, against the lattice's part in published calculations that have the electrons' scattering, three came within 15% and three were about 2 to 4 times too high, and four carbides and nitrides that we checked for their high values were 4 to 9 times too high."}, "notes": ["The conductivity is the ordered model's. Scattering by disorder is left out, so the disordered alloy's may be several times lower, above all where it mixes unlike masses.", "The conductivity is a mean over directions, for the perfect lattice as it is at 0 K, whether or not that survives to this temperature.", "The force constants were fitted to the forces in 70 randomly displaced supercells, without the long-range forces of Born charges, which need a gap.", "In r²SCAN the crystal has no gap, or one of under 0.1 eV. Heat that electrons carry, which is most of a good metal's, is left out, and so is their scattering of phonons. In our test, InAs, InSb and black phosphorus, whose calculated gaps are under 0.1 eV, came within 13% of their measured conductivities. Cu, TiC and θ-TaN came within 15% of the lattice's part in published calculations that have that scattering, but W was 4 times as high. Al was about 2 to 3.5 times as high as published even without it. TiN, HfN, TaC and NbC, which were checked for their high values, were 4 to 9 times as high as published lattice parts.", "The strongest bonds set the cubic forces' share, which says little of a loosely held atom.", "The carriers' medians are weighted by the heat that each mode carries, and that of the free path needn't be the product of the other two. These medians follow whichever modes still carry the heat, so more scattering can raise them.", "Branches are counted from the lowest at each wavevector.", "The phonons' mesh has 3,757 wavevectors, and a listed mode's share of the heat is that of all its equivalent wavevectors together. The modes nearest Γ also stand for the longer waves that the mesh misses, so their shares, and those of the lowest frequencies, depend on the mesh. The four-phonon rates are sampled at random, so the lifetime and share of a mode that is scattered mostly that way can be far off.", "Tunnelling between branches is in the conductivity, and is left out of the shares of the heat and of the medians. Tunnelling isn't calculated again for any figure in grains, with one isotope or without four-phonon scattering.", "The grains' walls are taken to scatter every phonon.", "The heat capacity and the diffusivity too are the vibrations' alone.", "The supercells' electrons are smeared by 0.2 eV, which weakens any anomaly that comes from the Fermi surface.", "Wavevectors q are in the reciprocal axes of the conventional cell.", "The remaining notes are on the crystal's structure and ground state.", "r²SCAN can give a metal moments that are too large, or that the real one lacks, and can choose the wrong order."], "caution": "Some of these results are doubtful; see the notes after them.", "values": {"conductivity_W_per_m_K": 13, "conductivity_by_axis_W_per_m_K": {"a": 13, "b": 13, "c": 14}, "isotopically_pure_conductivity_W_per_m_K": 13, "conductivity_in_100_nm_grains_W_per_m_K": 8.0, "lattice_thermal_diffusivity_mm2_per_s": 3.2, "isochoric_heat_capacity_MJ_per_m3_K": 4.11, "heat_carriers": {"median_free_path_nm": 55, "median_speed_km_per_s": 5.2, "median_lifetime_ps": 9.4, "percent_of_heat_capacity_that_carries_half_the_heat": 0.45}, "frequency_below_which_heat_is_carried_cm-1": {"50%": 130, "90%": 245}, "percent_of_heat_by_frequency_cm-1": {"0 to 100": 39, "100 to 200": 43, "200 to 300": 11, "300 to 400": 0, "400 to 500": 1, "500 to 600": 5}, "percent_of_heat_by_branch": {"1": 35, "2": 24, "3": 26, "4": 4, "5": 3, "6": 1, "7 to 12": 7}, "modes_that_carry_the_most_heat": [{"branch": 1, "at": "q = (1/17, 0, 0)", "equivalent_wavevectors": 4, "frequency_cm-1": 37, "speed_km_per_s": 5.6, "lifetime_ps": 170, "percent_of_heat": 9.5}, {"branch": 1, "at": "q = (1/17, 1/17, 0)", "equivalent_wavevectors": 4, "frequency_cm-1": 52, "speed_km_per_s": 5.4, "lifetime_ps": 90, "percent_of_heat": 4.0}, {"branch": 3, "at": "q = (1/17, 0, 1/13)", "equivalent_wavevectors": 8, "frequency_cm-1": 84, "speed_km_per_s": 9.2, "lifetime_ps": 14, "percent_of_heat": 3.5}, {"branch": 1, "at": "q = (2/17, 1/17, 0)", "equivalent_wavevectors": 8, "frequency_cm-1": 81, "speed_km_per_s": 5.2, "lifetime_ps": 44, "percent_of_heat": 2.8}, {"branch": 3, "at": "q = (2/17, 0, 1/13)", "equivalent_wavevectors": 8, "frequency_cm-1": 132, "speed_km_per_s": 8.4, "lifetime_ps": 16, "percent_of_heat": 2.6}, {"branch": 3, "at": "q = (2/17, 1/17, 2/13)", "equivalent_wavevectors": 16, "frequency_cm-1": 172, "speed_km_per_s": 7.9, "lifetime_ps": 9.4, "percent_of_heat": 2.5}, {"branch": 2, "at": "q = (0, 0, 1/13)", "equivalent_wavevectors": 2, "frequency_cm-1": 34, "speed_km_per_s": 5.4, "lifetime_ps": 93, "percent_of_heat": 2.2}, {"branch": 1, "at": "q = (0, 0, 1/13)", "equivalent_wavevectors": 2, "frequency_cm-1": 34, "speed_km_per_s": 5.4, "lifetime_ps": 93, "percent_of_heat": 2.2}], "heat_capacity_weighted_anharmonic_linewidth_percent_of_frequency": 2.7, "cubic_forces_at_classical_thermal_displacements_percent_of_harmonic": 20, "four_phonon_percent_of_heat_carrying_phonons_scattering": 38, "tunnelling_percent_of_conductivity": 3}, "structure": {"cell": {"a": 2.975, "c": 4.195}, "sites": [["Ti", "1a", 0, 0, 0], ["V", "1d", 0.5, 0.5, 0.5], ["N", "1b", 0, 0, 0.5], ["N", "1c", 0.5, 0.5, 0]], "relaxed_in": "r²SCAN", "starting_structure": "an ordered model of a disordered alloy, made by putting other elements into a structure from the Materials Project or the Crystallography Open Database and relaxing it with the learned potential PET-OMat"}, "ground_state": {"method": "r²SCAN", "program": "dft", "energy_above_hull_meV_per_atom": 25, "magnetic_order": "antiferromagnetic"}, "notes_on_the_results": {"notes": ["Its phonons live so long that scattering by electrons, which is left out, may well dominate. So the conductivity may be several times too high, and fall too fast with temperature.", "The forces are those of the antiferromagnetic state that was calculated, at 0 K. Its spins then have less symmetry than the crystal, so the fit averages the force constants over their domains, and misses the harmonic forces by 4.5%. Heat that the spins carry is left out, and so is their scattering of phonons. That scattering would lower the lattice's part, above all where the spins are disordered.", "The conductivity would be 1% lower in the relaxation-time approximation.", "Our own correction for the longest sound waves, which phono3py's mesh samples poorly, gives 12% of the conductivity.", "No value is given without four-phonon scattering, since it came out over three times as high or unphysical, as can happen where a mode has almost no three-phonon decay on the mesh.", "A separate calculation of its harmonic spectrum, by frozen waves, found no imaginary mode at its own wavevectors.", "The remaining notes are on the crystal's structure and ground state.", "In its magnetic order, a distortion strains the crystal by up to 0.3%, which is averaged out in the structure that is given."]}, "run_times": {"this_property": ["Drawing of randomly displaced supercells: 1 s on 4 vCPUs (Intel Xeon).", "r²SCAN single point, 74 runs (spin-polarised): from 18 s (24 atoms, 90 k-points) to 99 s (40 atoms, 120 k-points) on 16 vCPUs (AMD EPYC), summing to 53 min.", "phono3py and FourPhonon, phonon Boltzmann transport with three-phonon scattering and randomly sampled four-phonon processes, after a fit of force constants to given forces (4 atoms, 3,757 three-phonon q-points): 2.3 min on 16 vCPUs (AMD EPYC).", "Together these used 15 vCPU-hours."]}}